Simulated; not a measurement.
{"formula": "La6RhAu2", "space_group": "P2_1/c", "property": "Bader charges", "method": {"name": "r²SCAN, with Bader's analysis of the density", "program": "our DFT code", "known_error": "In our tests on over 100 crystals, our DFT code's and VASP's mean charges of an element differed by 0.01 e in the median, and by about 0.3 e at most, in perchlorates, where our DFT code's match a calculation with all the electrons."}, "notes": ["Sites are numbered by element in the order of the structure's list, and are given only where an element's atoms differ by 0.05 e or more.", "A Bader charge is not an oxidation state: in a salt it's usually smaller, and in an alloy it also counts how the atoms share the space.", "Our own script averages the atoms' charges, and gives any maximum of the density on a bond between two like atoms of a non-metal or metalloid to those atoms.", "Electrons between the atoms, as in an electride, count as an atom's unless the density has a maximum there.", "The values leave out spin–orbit coupling."], "caution": "The crystal's structure or ground state is in some doubt; see the notes after the results.", "values": {"mean_charges_e": {"La": 0.96, "Rh": -1.78, "Au": -1.99}, "charges_of_unlike_sites_e": {"La1": 0.97, "La2": 0.88, "La3": 1.03}, "mean_basin_volumes_Å3": {"La": 30.7, "Rh": 29.6, "Au": 38.5}}, "structure": {"cell": {"a": 7.121, "b": 7.597, "c": 12.455, "beta": 120.36}, "sites": [["La", "4e", 0.1098, 0.0337, 0.2546], ["La", "4e", 0.2453, 0.6806, 0.0693], ["La", "4e", 0.3744, 0.1937, 0.0629], ["Rh", "2a", 0, 0, 0], ["Au", "4e", 0.3253, 0.1044, 0.7729]], "relaxed_in": "r²SCAN", "starting_structure": "a calculated one from the Alexandria database"}, "ground_state": {"method": "r²SCAN", "program": "our DFT code", "energy_above_hull_meV_per_atom": 40, "magnetic_order": "ferromagnetic", "kind_of_order_is_decided_in_this_method": false}, "notes_on_the_results": {"notes": ["The remaining notes are on the crystal's structure and ground state.", "The magnetic order is undecided, since the lowest states are too close to rank with confidence. DFT often gives a metal weak moments that the real one lacks, so this one's may not be real."]}, "run_times": {"this_property": ["Our DFT code, r²SCAN single point with Bader charges, 2 runs (18 atoms, 168 k-points, spin-polarised): 4.3 to 4.7 min each on 16 vCPUs (Intel Xeon)."]}}